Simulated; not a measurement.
{"formula": "TiCrGe", "space_group": "P-62m", "property": "magnetocrystalline anisotropy and orbital moments", "method": {"name": "r²SCAN with spin–orbit coupling, in the projected form, by second variation, summed by tetrahedra, without the spins' canting", "program": "dft", "known_error": "On 20 ferromagnetic metals in our tests, given their measured structures and orders, it had the measured easy direction for 16 and the anisotropy constant within a factor of two for 10, but another order can reverse its sign. r²SCAN has no unique form for spins that can tilt. On 60 random magnets with small cells, in the DFT code but with smearing, older PAW data and coarser k-meshes, the spin–orbit part in its multicollinear form, which we trust less, differed from the projected form's by a median of 21%, and had the other sign for 6."}, "notes": ["The anisotropy field is 2K/M, the magnetic hardness is √(K/μ₀M²), and the bound on the energy product is for a coercivity as large as that field.", "The anisotropy is for 0 K, and includes the dipolar energy. We haven't tested the orbital moments against measurements.", "An element's sites are numbered as they come in the structure.", "The remaining notes are on the crystal's structure and ground state.", "r²SCAN puts the magnetic metals Cr, Fe and Co too low in energy beside many of their compounds, so one that has been made can seem unstable, most of all where that element is among its competing phases.", "r²SCAN can give a metal moments that are too large, or that the real one lacks, and can choose the wrong order."], "values": {"anisotropy_constant_MJ_per_m3": 0.16, "anisotropy_energy_meV_per_magnetic_atom": 0.045, "easy_axis": "c", "direction_is_clear_of_the_k_point_error": true, "anisotropy_field_T": 0.9, "magnetic_hardness_parameter": 1.01, "bound_on_the_energy_product_kJ_per_m3": 39, "spin_magnetisation_T": 0.44, "orbital_moments_μB": {"spins along c": {"Ti": -0.009, "Cr": -0.011}, "spins along a": {"Ti": -0.012, "Cr": -0.012}}}, "structure": {"cell": {"a": 6.636, "c": 3.554}, "sites": [["Ti", "3f", 0.4109, 0, 0], ["Cr", "3g", 0.749, 0, 0.5], ["Ge", "1a", 0, 0, 0], ["Ge", "2d", "1/3", "2/3", 0.5]], "relaxed_in": "r²SCAN", "starting_structure": "a calculated one from the Open Quantum Materials Database"}, "ground_state": {"method": "r²SCAN", "program": "dft", "energy_above_hull_meV_per_atom": 8, "magnetic_order": "ferrimagnetic"}, "notes_on_the_results": {"notes": ["Spin–orbit coupling is added to the collinear state by second variation. In r²SCAN the spin moments within atomic spheres are Ti −0.72, Cr 2.45, Ge1 −0.10 μB. The magnetic atoms are taken to be those of Cr.", "The easy axis is c. Spins at right angles to it, along a, cost 0.045 meV per magnetic atom more, so K = 0.158 MJ/m³, to within about 0.014 from the k-points and how they are summed.", "In meV per magnetic atom, the energy along a less that along c is made of +0.051 from spin–orbit coupling in second variation with smearing, +0.002 from removing the smearing and −0.008 from the dipolar fields between the atoms (without a sample's shape). Half the change in each element's spin–orbit energy is Ti −0.008, Cr +0.027, Ge +0.033. That splits what two elements cause together equally between them, and would add up to the first part if second order were exact.", "Orbital moments are means over a site's atoms, projected on orthogonalised (Löwdin) atomic orbitals, in second variation, and positive where parallel to the atom's spin.", "The dipolar part is summed over the spin density of the run without spin–orbit coupling. It leaves out each atom's field on itself, taking an atom to be all the points that lie nearest to it. With touching spheres as the atoms, it would be −0.009 meV per magnetic atom, in place of −0.008.", "In its projected form, r²SCAN sees the spin density only along the direction that is being tested, so a tilt of the spins away from that direction has no exchange field. Symmetry lets the spins cant when they lie along some of these directions. The projected form leaves out the energy of that canting, which can exceed the whole anisotropy, and reverse its sign.", "The finest k-mesh has 3,168 points. The directions' energies are summed on it by tetrahedra, which have no smearing but converge more slowly with the k-mesh. The density, the spin and orbital moments and the elements' shares have a Gaussian smearing of 0.1 eV. The PAW data and the cutoff, of 528 eV, are the defaults of the DFT code."]}, "run_times": {"this_property": ["r²SCAN single point (9 atoms, 396 k-points, spin-polarised): 58 s on 4 vCPUs (Intel Xeon).", "NumPy and SciPy, dipolar sum over the spin density: 10 s on 4 vCPUs (Intel Xeon).", "r²SCAN single point with force-theorem magnetic anisotropy, continued from the converged state (9 atoms, 396 k-points, 3,168-point k-mesh for the non-self-consistent bands, spin-polarised): 7.8 min on 4 vCPUs (Intel Xeon).", "Together these used 36 vCPU-minutes."]}}